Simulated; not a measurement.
{"material": "amorphous SiO₂/largely crystalline HfO₂ with an oxide layer of 50% Nb and 50% Tm, at 10.9×10¹⁴ cations/cm²", "family": "thinner and thicker dipole layers between amorphous silica and largely crystalline hafnia", "design": {"dopant": "Nb", "codopant": "Tm", "share": 50, "cations": 12}, "added_cations_1e14_per_cm2": {"Nb": 5.44, "Tm": 5.44}, "method": "Learned potentials made this structure. NEP89 quenched the two films, and PET-MAD relaxed them, and then, with every mass set to 25 u, melted the middle of the stack at 5000 K, held it at 3200 K for 4.5 ps, cooled it to 1400 K in 9 ps and then to 100 K, and relaxed it. r²SCAN in our DFT code at 500 eV (PAW, Γ point, dipole correction) then relaxed it for up to 12 steps, towards 0.12 eV/Å. Atoms tagged 0 stayed where the potentials put them, and those tagged 2 moved as one body. The undoped stacks' and crystalline oxides' values were calculated beforehand in our DFT code, with the same PAW files. A threshold shift is the vacuum step of a blank, which is the same stack with a layer of HfO₂, less this stack's. The learned potential is poor for open 4f shells, so it melted Lu in place of Tm, and only the DFT relaxation tells the two apart. There Tm is trivalent, with its 4f electrons held in the core, so their levels are left out of the gap. The blank's layer has as many cations as this one. What HSE06 adds to the blank is taken from a blank with eight. No cell was tested for whether bonds still join the silica to the hafnia.", "check_against_measurements": "At this dose the method failed its check. With La, Al and Y, mean shifts from the blank were 0.37 V off, where predicting no shift gives 0.29, though the three came out in the measured order. From the stack with no layer, which wasn't the check's zero, they were 0.20 V off. The measured values were interpolated or scaled from other doses, and the other elements and quantities are unchecked at this one. No measured shift was compared for Nb. No measured shift was compared for Tm.", "limits": "There is no silicon channel, gate metal or fixed charge, and the layer was put at the interface by hand. The potentials have no explicit long-range electrostatics. PET-MAD's energies favour large dipoles more than r²SCAN's do, so it probably exaggerates differences between layers. The slab's free faces can set its gap. The melt's height is fixed by an assumed volume for each oxide, which the added thickness mostly repeats.", "note": "This is one small glass. Its step scatters from glass to glass by 0.6 to 1.2 V, depending on the layer, so only the mean of many is a prediction. A state's shares are as our DFT code divides it among the atoms, and another division would give other shares.", "caution": "Some of these results are doubtful; see the notes after them.", "zero_of_the_shifts": "The blank only adds HfO₂ to HfO₂, which should shift nothing, yet its vacuum step lies 0.41 ± 0.05 V from that of the stack with no layer, for an unknown cause. So the zero of these shifts is unsure by about that much, and those from the blank were mostly more negative than the measured ones. This layer's mean shift is negative from the blank and positive from the stack with no layer, so the calculation doesn't show which way it moves a threshold.", "threshold_shift_of_all_cells_V": {"mean": -0.107, "standard_error": 0.078, "cells": 128, "mean_from_the_stack_with_no_layer": 0.303}, "r2SCAN": {"vacuum_step_hafnia_less_silica_eV": -0.915, "slab_gap_eV": 3.778, "highest_filled_state_shares": {"O": 0.95, "Si": 0.0, "Hf": 0.04, "Tm": 0.01, "Nb": 0.0}, "lowest_empty_state_shares": {"O": 0.33, "Si": 0.02, "Hf": 0.01, "Tm": 0.01, "Nb": 0.63}, "threshold_shift_V": -0.802, "largest_force_left_eV_per_angstrom": 0.064, "dopants": {"Nb": {"effective_coordination_number": 4.42, "oxygen_bond_angstrom": 1.901, "share_of_its_oxygens_on_Si": 0.31, "share_of_its_oxygens_on_Hf": 0.38}, "Tm": {"effective_coordination_number": 5.49, "oxygen_bond_angstrom": 2.216, "share_of_its_oxygens_on_Si": 0.5, "share_of_its_oxygens_on_Hf": 0.27}}, "Si_O_Si_bridges": 40, "oxygens_on_one_Si": 16, "O_O_bonds": 0}, "structure_from_the_learned_potentials": {"cell_angstrom": [10.5, 10.5, 31.0], "elements": "O O Si O O O O O O Si Si Si Si O O Si O Si O O O Si Si O O Si O O Si O O O O Si O Si Si O O Si O O O O O O O O Si O O O Si O O O O Si Si Si Si O Si Si O O O O O Si O O Hf O O Hf O Hf Hf O O O Hf Hf O O Hf O Hf O Hf O O O Hf O Hf O O O O O Hf O O O O O O O O O O O O O O O O Hf O O Hf Hf O O O Hf O O Hf Hf O O O Hf O O Hf Hf O Hf Hf Hf Tm Tm O O O Nb Nb O O O O Nb O O Nb O O O Nb O Tm O Tm Nb O O O O O Tm O Tm O O O O", "tags": "110010010100100011101110111010101001111001101001011001010110000100111010212121212121211122222212111112212222111211112111111211222211222212212122111111111111111111111111111111111111", "positions_angstrom": [[9.192, 4.222, 14.55], [4.494, 8.593, 9.982], [0.344, 5.976, 6.291], [9.718, 9.804, 5.48], [3.61, 0.424, 11.072], [4.152, 6.838, 7.978], [7.251, 0.693, 5.364], [8.482, 4.014, 11.595], [0.529, 8.757, 7.598], [6.641, 0.156, 12.825], [0.458, 9.596, 8.97], [3.5, 6.407, 6.551], [5.863, 6.417, 16.492], [6.832, 5.11, 6.841], [0.654, 3.058, 8.023], [5.507, 4.121, 6.709], [7.122, 0.07, 9.773], [9.499, 8.082, 11.225], [7.788, 5.376, 9.268], [6.113, 8.684, 7.984], [1.384, 2.152, 10.544], [5.235, 3.372, 9.795], [8.213, 5.4, 10.859], [4.323, 5.068, 6.094], [0.478, 8.984, 19.417], [1.532, 9.253, 11.795], [4.782, 6.392, 13.071], [5.189, 3.599, 8.217], [0.318, 2.046, 9.319], [5.562, 2.706, 5.837], [4.609, 7.278, 15.986], [8.28, 10.356, 7.567], [7.855, 0.972, 11.984], [6.818, 10.139, 8.25], [4.544, 0.043, 5.447], [2.928, 1.908, 11.043], [5.564, 5.22, 12.253], [5.627, 9.536, 12.107], [9.666, 9.019, 9.857], [5.759, 1.071, 6.001], [3.595, 9.379, 7.598], [3.048, 8.659, 12.166], [6.588, 2.545, 10.201], [9.48, 6.137, 7.221], [3.234, 2.584, 12.48], [8.721, 3.647, 7.571], [3.735, 7.748, 5.589], [1.612, 9.412, 10.137], [0.486, 8.895, 5.964], [9.251, 1.922, 9.866], [9.384, 6.499, 10.87], [1.92, 6.02, 6.769], [4.563, 8.34, 8.402], [5.105, 4.66, 10.795], [1.916, 9.595, 5.519], [3.837, 2.612, 9.94], [0.292, 7.362, 5.395], [4.179, 9.445, 11.302], [7.775, 1.444, 10.379], [8.717, 0.44, 6.096], [3.476, 9.358, 5.97], [0.119, 4.393, 5.812], [10.071, 3.192, 6.806], [10.299, 5.301, 15.075], [9.642, 1.796, 6.094], [0.574, 0.648, 8.594], [1.253, 0.002, 12.759], [0.169, 9.691, 16.34], [6.964, 6.057, 11.831], [8.234, 5.179, 7.708], [8.251, 8.482, 12.148], [5.866, 0.78, 7.597], [6.595, 5.99, 24.11], [8.224, 1.604, 15.101], [4.846, 7.103, 23.819], [6.649, 6.77, 20.024], [6.593, 4.617, 25.582], [4.928, 4.382, 21.518], [1.347, 3.326, 25.21], [2.588, 8.602, 15.246], [3.097, 4.617, 25.58], [8.045, 8.164, 20.437], [8.346, 8.576, 25.205], [3.059, 2.154, 19.62], [1.348, 9.831, 23.623], [2.579, 5.599, 16.561], [8.364, 4.301, 21.487], [3.012, 2.925, 17.735], [3.094, 5.99, 24.107], [3.095, 9.867, 25.582], [10.096, 0.743, 24.106], [10.096, 4.619, 25.582], [3.096, 2.176, 25.636], [6.596, 7.426, 25.634], [1.315, 9.846, 21.436], [1.347, 4.581, 23.626], [9.985, 7.117, 20.257], [10.142, 3.353, 21.774], [3.51, 0.943, 14.67], [8.278, 2.994, 19.936], [3.391, 7.97, 18.377], [8.344, 4.581, 23.627], [8.346, 3.326, 25.209], [2.881, 8.582, 21.294], [10.096, 2.178, 25.634], [3.095, 7.426, 25.632], [4.846, 1.855, 23.819], [10.096, 7.429, 25.633], [8.38, 0.448, 20.013], [1.615, 0.712, 19.849], [10.102, 5.808, 21.923], [8.344, 9.831, 23.622], [10.227, 8.512, 21.741], [10.15, 0.556, 21.945], [6.572, 0.222, 21.862], [3.012, 0.483, 22.057], [8.345, 7.106, 23.818], [3.168, 5.747, 21.946], [6.602, 5.768, 21.901], [6.72, 1.648, 20.081], [5.263, 8.165, 20.584], [5.392, 3.122, 19.174], [6.914, 0.402, 16.101], [6.595, 0.74, 24.109], [7.804, 3.811, 17.21], [3.305, 3.246, 21.278], [10.095, 9.869, 25.575], [1.347, 8.576, 25.206], [4.845, 9.828, 23.625], [1.347, 1.858, 23.819], [8.515, 9.744, 21.54], [1.324, 4.538, 21.417], [4.847, 4.579, 23.624], [6.596, 2.176, 25.635], [6.596, 9.867, 25.581], [4.846, 8.574, 25.208], [1.305, 3.326, 19.8], [8.345, 1.857, 23.818], [3.095, 0.74, 24.11], [3.302, 7.003, 20.164], [1.345, 7.106, 23.817], [4.642, 9.88, 21.477], [10.095, 5.991, 24.11], [4.847, 3.325, 25.208], [7.837, 3.064, 13.382], [1.512, 0.188, 14.836], [4.7, 0.761, 20.009], [5.193, 9.885, 16.58], [7.021, 6.771, 15.372], [6.116, 3.238, 17.373], [4.316, 2.407, 14.067], [5.858, 1.497, 13.223], [6.964, 9.816, 14.169], [1.067, 2.214, 15.589], [2.478, 10.432, 17.317], [0.69, 10.236, 17.985], [3.429, 3.897, 14.864], [8.042, 9.289, 16.696], [2.155, 3.844, 16.353], [9.624, 6.764, 15.423], [6.878, 1.367, 17.9], [0.232, 4.525, 16.511], [3.655, 8.92, 16.786], [6.492, 3.105, 21.653], [6.728, 7.733, 13.344], [0.401, 8.137, 12.062], [10.115, 1.95, 20.165], [8.495, 7.519, 16.748], [1.137, 5.537, 14.237], [5.902, 4.022, 13.292], [5.63, 2.238, 15.78], [4.852, 5.667, 19.892], [9.496, 7.194, 18.191], [9.547, 2.686, 16.373], [10.204, 1.342, 18.015], [2.988, 6.472, 14.608], [6.728, 6.924, 17.833], [1.386, 6.208, 20.073], [5.383, 4.916, 16.73], [8.407, 5.683, 20.003]]}, "structure_after_r2SCAN": {"cell_angstrom": [10.5, 10.5, 31.0], "elements": "O O Si O O O O O O Si Si Si Si O O Si O Si O O O Si Si O O Si O O Si O O O O Si O Si Si O O Si O O O O O O O O Si O O O Si O O O O Si Si Si Si O Si Si O O O O O Si O O Hf O O Hf O Hf Hf O O O Hf Hf O O Hf O Hf O Hf O O O Hf O Hf O O O O O Hf O O O O O O O O O O O O O O O O Hf O O Hf Hf O O O Hf O O Hf Hf O O O Hf O O Hf Hf O Hf Hf Hf Tm Tm O O O Nb Nb O O O O Nb O O Nb O O O Nb O Tm O Tm Nb O O O O O Tm O Tm O O O O", "tags": "110010010100100011101110111010101001111001101001011001010110000100111010212121212121211122222212111112212222111211112111111211222211222212212122111111111111111111111111111111111111", "positions_angstrom": [[9.246, 4.636, 14.292], [4.487, 8.598, 9.985], [0.344, 5.976, 6.291], [9.718, 9.804, 5.48], [3.554, 0.462, 10.967], [4.152, 6.838, 7.978], [7.251, 0.693, 5.364], [8.572, 4.134, 11.453], [0.529, 8.757, 7.598], [6.61, 0.375, 12.731], [0.458, 9.596, 8.97], [3.5, 6.407, 6.551], [5.951, 6.911, 16.238], [6.832, 5.11, 6.841], [0.654, 3.058, 8.023], [5.507, 4.121, 6.709], [7.102, 0.118, 9.761], [9.503, 8.202, 11.22], [7.795, 5.484, 9.231], [6.113, 8.684, 7.984], [1.352, 2.209, 10.513], [5.224, 3.425, 9.79], [8.267, 5.539, 10.794], [4.323, 5.068, 6.094], [0.612, 9.523, 19.126], [1.534, 9.36, 11.739], [4.808, 6.643, 12.828], [5.189, 3.599, 8.217], [0.304, 2.054, 9.296], [5.562, 2.706, 5.837], [4.792, 7.815, 15.555], [8.28, 10.356, 7.567], [7.892, 1.084, 11.925], [6.818, 10.139, 8.25], [4.544, 0.043, 5.447], [2.884, 1.955, 11.012], [5.583, 5.42, 12.095], [5.599, 9.709, 12.052], [9.655, 9.111, 9.848], [5.759, 1.071, 6.001], [3.595, 9.379, 7.598], [3.036, 8.736, 12.162], [6.59, 2.621, 10.188], [9.48, 6.137, 7.221], [3.157, 2.643, 12.439], [8.721, 3.647, 7.571], [3.735, 7.748, 5.589], [1.637, 9.358, 10.085], [0.486, 8.895, 5.964], [9.233, 1.958, 9.791], [9.441, 6.629, 10.83], [1.92, 6.02, 6.769], [4.563, 8.34, 8.402], [5.101, 4.786, 10.686], [1.916, 9.595, 5.519], [3.829, 2.676, 9.952], [0.292, 7.362, 5.395], [4.164, 9.518, 11.258], [7.769, 1.507, 10.327], [8.717, 0.44, 6.096], [3.476, 9.358, 5.97], [0.119, 4.393, 5.812], [10.071, 3.192, 6.806], [10.364, 5.73, 14.77], [9.642, 1.796, 6.094], [0.574, 0.648, 8.594], [1.3, 0.211, 12.556], [0.262, 10.154, 16.094], [7.013, 6.199, 11.722], [8.234, 5.179, 7.708], [8.24, 8.63, 12.084], [5.866, 0.78, 7.597], [6.733, 6.629, 23.756], [8.355, 1.961, 14.913], [4.984, 7.742, 23.465], [6.777, 7.392, 19.704], [6.731, 5.256, 25.228], [5.072, 4.985, 21.17], [1.485, 3.965, 24.856], [2.633, 9.073, 14.974], [3.234, 5.256, 25.227], [8.192, 8.769, 20.093], [8.484, 9.215, 24.852], [3.206, 2.732, 19.312], [1.486, 10.47, 23.27], [2.681, 6.105, 16.194], [8.497, 4.911, 21.151], [3.188, 3.434, 17.404], [3.232, 6.629, 23.754], [3.233, 10.506, 25.228], [10.234, 1.382, 23.752], [10.234, 5.258, 25.229], [3.234, 2.815, 25.283], [6.734, 8.065, 25.281], [1.45, 10.442, 21.108], [1.485, 5.22, 23.272], [10.114, 7.701, 19.947], [10.288, 3.987, 21.427], [3.646, 1.186, 14.644], [8.406, 3.594, 19.606], [3.496, 8.42, 17.994], [8.482, 5.22, 23.274], [8.484, 3.965, 24.856], [3.024, 9.2, 20.939], [10.234, 2.817, 25.28], [3.233, 8.065, 25.279], [4.984, 2.494, 23.466], [10.234, 8.068, 25.28], [8.532, 1.043, 19.688], [1.74, 1.282, 19.502], [10.233, 6.429, 21.592], [8.482, 10.47, 23.268], [10.36, 9.116, 21.431], [10.294, 1.172, 21.601], [6.711, 0.836, 21.52], [3.141, 1.115, 21.696], [8.483, 7.744, 23.465], [3.318, 6.37, 21.604], [6.727, 6.393, 21.564], [6.866, 2.238, 19.79], [5.384, 8.78, 20.23], [5.486, 3.705, 18.909], [7.044, 0.799, 15.964], [6.733, 1.379, 23.756], [7.826, 4.324, 16.866], [3.428, 3.872, 20.958], [10.233, 10.508, 25.222], [1.485, 9.215, 24.852], [4.983, 10.467, 23.271], [1.485, 2.496, 23.465], [8.661, 10.342, 21.203], [1.48, 5.139, 21.066], [4.985, 5.218, 23.27], [6.734, 2.815, 25.282], [6.734, 10.506, 25.227], [4.984, 9.213, 24.855], [1.464, 3.916, 19.452], [8.483, 2.496, 23.465], [3.233, 1.379, 23.756], [3.446, 7.593, 19.847], [1.483, 7.745, 23.464], [4.77, 10.488, 21.136], [10.233, 6.63, 23.756], [4.985, 3.964, 24.854], [7.857, 3.321, 13.255], [1.568, 0.643, 14.609], [4.836, 1.344, 19.675], [5.342, 10.338, 16.476], [7.184, 7.066, 15.16], [6.151, 3.751, 17.081], [4.364, 2.676, 13.954], [5.828, 1.744, 12.982], [6.941, 10.096, 14.092], [1.153, 2.709, 15.331], [2.586, 10.917, 17.037], [0.804, 10.766, 17.711], [3.5, 4.245, 14.589], [8.206, 9.744, 16.507], [2.238, 4.349, 16.052], [9.746, 7.228, 15.079], [6.977, 1.906, 17.665], [0.306, 5.027, 16.239], [3.752, 9.436, 16.469], [6.638, 3.723, 21.347], [6.674, 7.964, 13.229], [0.377, 8.304, 12.097], [10.258, 2.549, 19.844], [8.645, 7.967, 16.45], [1.224, 5.877, 13.943], [5.897, 4.254, 13.162], [5.747, 2.661, 15.514], [4.997, 6.27, 19.556], [9.681, 7.659, 17.856], [9.625, 3.185, 16.132], [10.309, 1.866, 17.725], [3.014, 7.003, 14.248], [6.818, 7.472, 17.544], [1.527, 6.794, 19.751], [5.401, 5.438, 16.51], [8.529, 6.285, 19.678]]}, "notes_on_the_results": {"known_limit": "Where our DFT code holds a lanthanide's 4f shell in the core, it uses pslibrary's PAW files with an added f projector. That projector was set by agreement with VASP, so a repeat in VASP isn't wholly independent. "}, "run_times": ["melt and quench of 2 cells with the learned potential PET-MAD, 64 runs (180 atoms): 2,581 to 5,042 s each on 4 vCPUs (AMD EPYC, Intel Xeon).", "r²SCAN relaxation in our DFT code, 128 runs (180 atoms): 157 to 736 s each on 16 vCPUs (AMD EPYC, Intel Xeon).", "HSE06 single point in our DFT code, 4 runs (180 atoms): 952 to 1,019 s each on 16 vCPUs (AMD EPYC)."]}